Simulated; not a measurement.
{"property": "capture of carriers at a defect's level", "host": "silicon", "formula": "Si", "space_group": "Fd-3m", "defect": "an interstitial Ca", "symbol": "Ca_i", "level": "(+2/+1)", "series": ["Capture at the levels of Ca_i in silicon", "Capture at the (+2/+1) level of Ca_i in silicon, alone and with a neighbouring defect", "Capture at the (+2/+1) level of interstitials in silicon", "Capture at the (+2/+1) level of interstitial Ca, in several hosts"], "method": "Every value is calculated by DFT, and not measured, in our plane-wave PAW DFT code. Each is under its method's name: the screened hybrid HSE06; DD-r²SCAN, which is r²SCAN with a share of 1/ε∞ = 0.089 of unscreened exact exchange; the middle-range hybrid HISS; or plain r²SCAN, whose gap is too narrow. The cell has 216 sites, on r²SCAN's lattice, with a shifted 2×2×2 k-mesh and smooth cutoffs centred on 300 eV (HSE06, DD-r²SCAN, HISS and r²SCAN). Each charge's start came from a search of many sites, shapes and spins in r²SCAN and HSE06. HSE06 relaxed those starts. To find two states that a downhill path joins, one charge's structure is then given the other charge and relaxed. Each method relaxed both states at those spins, and followed each along the line through the minima, with closed shells kept unpolarised. Lower electronic states were searched for at both minima's structures, and not at the other points. The points take a looser SCF tolerance than the default, which moved a test's energy by under 0.2 meV. Where the carrier leaves its orbital on the defect, the difference of the two curves is extended as a straight line. Levels have Kumagai and Oba's correction (Phys. Rev. B 89, 195205), and count from that method's own band edges. Cross-sections follow Alkauskas, Yan and Van de Walle (Phys. Rev. B 90, 075202), on each method's anharmonic curves. All take HSE06's electron–phonon coupling with the bands within 26 meV of the edge, uncorrected for the cell's charge, and a point charge's Sommerfeld factor at HSE06's harmonic mean mass. That analysis is by our own code. There is no spin–orbit coupling, dispersion term, vibrational entropy or narrowing of the gap by vibrations.", "lab_check": {"result": "This kind missed most of the marks that were set before it was compared with measurements. Only its levels passed. The figures are HSE06's, mostly for Si, Ge and GaN, and no gate oxide or silicon nitride was checked.", "levels": "Passed in HSE06 and DD-r²SCAN, and missed in the other two. 55 of 57 were found, and missed by 0.13 eV on average (10% of the gap), and by up to 0.67. DD-r²SCAN's missed by 0.13, HISS's by 0.18 and r²SCAN's by 0.28. Differences within a host missed by 0.14 eV, which is 90% of their mean size, though those over 0.2 eV had the right sign in 93% of pairs. The only three in oxides (Ga₂O₃ and ZnO) were all about 0.4 eV too shallow (34 to 71% of their depth). HSE06's gaps of GaN and AlN are 8% too narrow, and the other hybrids' 5 to 16% too wide. Oxides' gaps may be further off.", "relaxation_energies": "Missed. 20 were too large by 0.17 eV on average (53% of the measured mean), as an offset and not a factor, and the other hybrids' were larger still. In GaN about 0.07 eV of that comes from how the measured ones are defined. Changes within a host were good to 28%, and those over 0.1 eV had the right sign in 96% of pairs. Ten phonon energies were 37% too low, largely as they leave out the ions beyond the cell.", "light": "Missed. All 16 energies were too low, by 0.45 eV on average (17%; DD-r²SCAN's missed by 12% and HISS's by 11%) and by up to 1.3 in ZnO, though changes over 0.2 eV within a host all had the right sign. Ten widths in GaN were within 11% on average, but their order was unreliable.", "cross_sections": "Missed badly. 30 of 44 got a value. The 16 that release under three times their relaxation energy were off by a median factor of 10, and by up to 10⁵. The other 14 were off by a median factor of about 6,000, and by up to 10¹⁰ or more, nearly all too low, as were all 7 at attractive centres.", "barriers": "Missed. The cross-sections' own had a value for only 11, which missed by 0.02 eV on average, or as much as their size. Of the 16 classical barriers on the curves, 8 were under 0.1 eV, and the rest were 0.12 to 2.3 eV. So a high barrier or a small cross-section here doesn't show that the real capture is slow."}, "known_error": "A random sample, of 69 levels of 25 defects, was repeated in HSE06 in a cell about twice as large, at one k-point. In gaps over 2 eV the levels moved by 0.3% of the gap on average, the relaxation energies by 1.5% of their mean and the barriers by 5% of theirs. In narrower gaps those were 1.3%, 7% and 27%, the last mostly in a few cases. Cross-sections typically moved under twofold, but at worst by over 10⁵ (in Ge). By the later, fuller set of those repeats, about one in nine distances between the minima, and one in seven Huang–Rhys factors, moved by 10% or more. Searching 26 crossings in all coordinates changed their barriers by about 20% of their mean, and lowered 5 by over 0.1 eV. In a small cell, VASP's HSE06 repeated 172 sums of the two relaxation energies to 0.3% of their mean in the wider gaps, and to 0.5% in the narrower. In one more it ended in another electronic state, and was 55% higher. A barrier that rests on an extended curve is rough. Searching 47 defects again, with three times the random moves, found a state that was over 0.1 eV lower at 5 of their 154 stable charges (3%), all in oxides.", "definitions": "Q is the mass-weighted distance along the straight line from the higher charge's minimum (x = 0) to the lower's (x = 1). A charge's relaxation energy is its energy at the other's structure above its own minimum. Its phonon energy is from the cell's curvature along Q about that minimum, and its Huang–Rhys factor counts the phonons in its relaxation. A barrier on the curves is the least classical energy at which the two states meet, with the carrier at its band's edge. Tunnelling or a crossing off the line can make a real activation energy far lower, and a repulsive centre's field adds to it. Marcus's is (released − λ)²/4λ, for the mean relaxation energy λ, where the two are within twofold. A capture is inverted if it releases more than the final charge's relaxation energy. Light's energies are vertical ones, between the level and that band's edge. They're given where they lie in the gap and both charges keep the carrier on the defect, and don't show that it glows. A width is at half height, for a Gaussian. It takes one vibration along the line for all those in the cell, and so is narrower than they would give wherever soft and stiff ones both take part. A cross-section is for direct capture by many phonons alone, into one final structure, and is the coefficient over √(3kT/m), with the density-of-states mass. It leaves out capture through excited or hydrogen-like states, other vibrations, Auger capture and light, so a real one can be far larger. The carrier is taken to be in its band, though many oxides trap holes by themselves. A host's atom between the sites, with an empty site beside it, has sometimes just swung aside by about 1 Å, with its bonds whole. A small v is a vacancy.", "notes_with_values_in_HSE06_unless_they_name_another_method": ["Some of these results are doubtful; see the notes after them."], "band_gap_eV": {"HSE06": 1.14, "DD-r²SCAN": 1.15, "HISS": 1.42, "r²SCAN": 0.77}, "level_above_valence_band_eV": {"HSE06": 0.89, "DD-r²SCAN": 0.84, "HISS": 1.16, "r²SCAN": 0.55}, "distance_between_the_minima_u½Å": {"HSE06": 0.44, "DD-r²SCAN": 0.47, "HISS": 0.43, "r²SCAN": 0.37}, "longest_move_of_an_atom_Å": {"HSE06": 0.02, "DD-r²SCAN": 0.03, "HISS": 0.02, "r²SCAN": 0.02}, "states": [{"charge": 2, "net_spin_μB": 0, "structure_in_HSE06": "One Ca lies between the sites, with 10 Si at 2.58 to 2.83 Å.", "relaxation_energy_eV": {"HSE06": 0.02, "DD-r²SCAN": 0.03, "HISS": 0.02, "r²SCAN": 0.02}, "phonon_energy_meV": {"HSE06": 31, "DD-r²SCAN": 31, "HISS": 33, "r²SCAN": 31}, "Huang_Rhys_factor": {"HSE06": 0.73, "DD-r²SCAN": 0.85, "HISS": 0.73, "r²SCAN": 0.53}}, {"charge": 1, "net_spin_μB": 1, "structure_in_HSE06": "One Ca lies between the sites, with 10 Si at 2.55 to 2.83 Å.", "relaxation_is_a_rough_one_from_an_extended_curve_in": "r²SCAN", "relaxation_energy_eV": {"HSE06": 0.02, "DD-r²SCAN": 0.02, "HISS": 0.02, "r²SCAN": 0.01}, "phonon_energy_meV": {"HSE06": 29, "DD-r²SCAN": 29, "HISS": 30, "r²SCAN": 29}, "Huang_Rhys_factor": {"HSE06": 0.66, "DD-r²SCAN": 0.77, "HISS": 0.67, "r²SCAN": 0.48}}], "electron_capture": {"reaction": "Ca_i(+2) + e⁻ → Ca_i(+1)", "centre": "attractive", "energy_released_eV": {"HSE06": 0.25, "DD-r²SCAN": 0.31, "HISS": 0.26, "r²SCAN": 0.22}, "barrier_rests_on_an_extended_curve_in": "HSE06, DD-r²SCAN and HISS", "barrier_on_the_curves_eV": {"HSE06": 0.82, "DD-r²SCAN": 1.06, "HISS": 0.84, "r²SCAN": "not found, as the level stops moving"}, "Marcus's_barrier_eV": {"HSE06": 0.63, "DD-r²SCAN": 0.83, "HISS": 0.64, "r²SCAN": 0.7}, "emitted_light_eV": {"HSE06": 0.23, "DD-r²SCAN": 0.29, "HISS": 0.24}, "its_width_at_0_K_eV": {"HSE06": 0.05, "DD-r²SCAN": 0.06, "HISS": 0.05}, "absorbed_light_that_frees_the_carrier_eV": {"HSE06": 0.27, "DD-r²SCAN": 0.34, "HISS": 0.28, "r²SCAN": 0.24}, "doubts_on_the_cross_section": "In HSE06 the capture releases over three times its relaxation energy, where one vibration gives far too little, and other routes usually take over. An attractive centre often captures much faster through its hydrogen-like states.", "direct_multiphonon_cross_section_at_300_K_cm²": {"HSE06": 6.8e-17, "DD-r²SCAN": 3.1e-18, "HISS": 6.4e-17}, "its_range_among_the_hybrids_in_decades": 1.3, "in_HSE06": {"coupling_eV_per_u½Å": 0.064, "coupling_taken_at": "Ca_i(+1)", "Sommerfeld_factor_at_300_K": 15.0, "coefficient_at_300_K_cm³_per_s": 1.4e-09, "cross_section_cm²": {"150 K": 2.7e-17, "450 K": 1.8e-16}, "its_activation_energy_near_300_K_eV": 0.05}}, "hole_capture": {"reaction": "Ca_i(+1) + h⁺ → Ca_i(+2)", "centre": "repulsive", "energy_released_eV": {"HSE06": 0.89, "DD-r²SCAN": 0.84, "HISS": 1.16, "r²SCAN": 0.55}, "barrier_rests_on_an_extended_curve_in": "HSE06, HISS and r²SCAN", "barrier_on_the_curves_eV": {"HSE06": "over 2.5", "DD-r²SCAN": "over 2.5", "HISS": "over 2.5", "r²SCAN": 1.61}, "Marcus's_barrier_eV": {"HSE06": "over 2.5", "DD-r²SCAN": "over 2.5", "HISS": "over 2.5", "r²SCAN": "over 2.5"}, "emitted_light_eV": {"HSE06": 0.87, "DD-r²SCAN": 0.81, "HISS": 1.13, "r²SCAN": 0.54}, "its_width_at_0_K_eV": {"HSE06": 0.07, "DD-r²SCAN": 0.07, "HISS": 0.07, "r²SCAN": 0.06}, "absorbed_light_that_frees_the_carrier_eV": {"HSE06": 0.91, "DD-r²SCAN": 0.86, "HISS": 1.18}, "doubts_on_the_cross_section": "In HSE06 the capture releases over three times its relaxation energy, where one vibration gives far too little, and other routes usually take over.", "direct_multiphonon_cross_section_at_300_K_cm²": {"HSE06": "under 1e-24", "DD-r²SCAN": "under 1e-24", "HISS": "under 1e-24", "r²SCAN": "under 1e-24"}, "in_HSE06": {"coupling_eV_per_u½Å": 0.0014, "coupling_taken_at": "Ca_i(+2)", "Sommerfeld_factor_at_300_K": 0.042}}, "agreement_between_methods": {"the_level_lies": {"in the gap's upper half": "HSE06, DD-r²SCAN, HISS and r²SCAN"}, "the_lower_barrier_on_the_curves_is": {"the electron's": "HSE06, DD-r²SCAN and HISS"}, "the_electron's_capture_is": {"inverted": "HSE06, DD-r²SCAN, HISS and r²SCAN"}, "the_hole's_capture_is": {"inverted": "HSE06, DD-r²SCAN, HISS and r²SCAN"}, "range_of_λ_among_the_hybrids_as_percent_of_its_mean": 16}, "atoms_in_HSE06": {"orbital_that_takes_the_carrier": "By Löwdin's projections at x = 0.5 and one k-point, which can make like atoms differ, it has 6% on Ca1 (mostly d), and 23% on the half of the atoms that is furthest from the defect.", "bonds_and_near_distances_that_change_most_Å_from_+2_to_+1": ["Si3–Ca1 2.575 → 2.547", "Si8–Si4 2.494 → 2.473", "Si9–Si2 2.494 → 2.473", "Si10–Si1 2.494 → 2.473", "Si8–Si3 2.494 → 2.511", "Si9–Si3 2.494 → 2.511"], "columns": "atom | place at x = 0, in Å from the defect's middle | move to x = 1, in Å | moments at x = 0 and 1, in μB", "nearest_atoms": ["Ca1 | 0.00 0.00 0.00 | -0.01 0.01 0.01 | 0.00 0.07", "Si1 | 1.49 -1.49 1.49 | -0.01 0.01 0.01 | 0.00 0.02", "Si2 | -1.49 -1.49 -1.49 | -0.01 0.01 0.01 | 0.00 0.02", "Si3 | -1.49 1.49 1.49 | 0.01 -0.01 -0.01 | 0.00 0.03", "Si4 | 1.49 1.49 -1.49 | -0.01 0.01 0.01 | 0.00 0.02", "Si5 | 2.83 0.00 0.00 | -0.02 -0.01 -0.01 | 0.00 0.02", "Si6 | 0.00 -2.83 0.00 | 0.01 0.02 -0.01 | 0.00 0.02", "Si7 | 0.00 0.00 -2.83 | 0.01 -0.01 0.02 | 0.00 0.02", "Si8 | 0.00 2.83 0.00 | 0.01 0.01 -0.01 | 0.00 0.04", "Si9 | -2.83 0.00 0.00 | -0.01 -0.01 -0.01 | 0.00 0.04", "Si10 | 0.00 0.00 2.83 | 0.01 -0.01 0.01 | 0.00 0.04"]}, "curves_in_HSE06": {"columns": "x | Q in u½Å | the cell's energy in eV above its own minimum, of Ca_i(+2) | of Ca_i(+1). Brackets mark a point that the curve leaves out, as one charge's electrons are changing their state there or before it, and a dash one that wasn't obtained.", "points": ["-10.98 | -4.82 | 2.593 | –", "-7.99 | -3.50 | 1.394 | –", "-5.18 | -2.27 | 0.595 | –", "-2.48 | -1.09 | 0.138 | (0.138)", "0.00 | 0.00 | 0.000 | 0.019", "0.50 | 0.22 | 0.006 | 0.005", "1.00 | 0.44 | 0.023 | 0.000", "3.70 | 1.62 | 0.317 | 0.146", "6.45 | 2.83 | 0.976 | 0.614", "9.13 | 4.00 | 1.983 | 1.412", "11.88 | 5.21 | (3.408) | 2.611"]}, "host_crystal": {"primitive_cell_Å": ["0.0000 2.7221 -2.7221", "-2.7221 -2.7221 0.0000", "0.0000 2.7221 2.7221"], "supercell_matrix": [[-3, -6, -3], [-3, 0, 3], [-3, 0, -3]], "nearest_image_Å": 16.3, "means_over_directions_in_HSE06": {"optical_permittivity": 11.22, "static_permittivity": 11.2}, "masses_of_one_band_and_valley_in_HSE06": {"electron": {"density_of_states": 0.32, "harmonic_mean": 0.26}, "hole": {"density_of_states": 0.57, "harmonic_mean": 0.22}}}, "notes_on_the_results": {"notes_with_values_in_HSE06_unless_they_name_another_method": ["In r²SCAN the level stops moving along the line before it reaches the conduction band. An excited state, which an extended curve may follow, or other motions could still take it there, so this doesn't show that electrons are captured slowly.", "In r²SCAN the carrier's orbital reaches across much of the cell, so its values may depend on the cell's size."]}, "run_times": ["HSE06 relaxation and search for lower electronic states in our DFT code, 3 runs (217 atoms): 23 to 46 s each on one H200.", "HSE06 in our DFT code: both charges' relaxations, the points of both curves, and the searches for lower electronic states (217 atoms): 214 s on one H200.", "HSE06 relaxation of the perfect supercell, and band edges in the primitive cell, in our DFT code (216 atoms): 23 s on one H200.", "HSE06 electron–phonon couplings with the band edges in our DFT code (217 atoms): 216 s on one H200.", "DD-r²SCAN in our DFT code: both charges' relaxations, the points of both curves, and the searches for lower electronic states (217 atoms): 268 s on one H200.", "DD-r²SCAN relaxation of the perfect supercell, and band edges in the primitive cell, in our DFT code (216 atoms): 19 s on one H200.", "HISS in our DFT code: both charges' relaxations, the points of both curves, and the searches for lower electronic states (217 atoms): 252 s on one H200.", "HISS relaxation of the perfect supercell, and band edges in the primitive cell, in our DFT code (216 atoms): 29 s on one H100.", "r²SCAN in our DFT code: both charges' relaxations, the points of both curves, and the searches for lower electronic states (217 atoms): 1,415 s on 32 vCPUs (AMD EPYC).", "r²SCAN relaxation of the perfect supercell, and band edges in the primitive cell, in our DFT code (216 atoms): 36 s on 32 vCPUs (AMD EPYC)."]}